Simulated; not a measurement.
{"formula": "Co2NiCu", "space_group": "P4mm", "property": "Bader charges", "method": {"name": "r²SCAN, with Bader's analysis of the density", "program": "our DFT code", "known_error": "In our tests on over 100 crystals, our DFT code's and VASP's mean charges of an element differed by 0.01 e in the median, and by about 0.3 e at most, in perchlorates, where our DFT code's match a calculation with all the electrons."}, "notes": ["A Bader charge is not an oxidation state: in a salt it's usually smaller, and in an alloy it also counts how the atoms share the space.", "Our own script averages the atoms' charges, and gives any maximum of the density on a bond between two like atoms of a non-metal or metalloid to those atoms.", "Electrons between the atoms, as in an electride, count as an atom's unless the density has a maximum there.", "The remaining notes are on the crystal's structure and ground state.", "r²SCAN puts the magnetic metals Cr, Fe and Co too low in energy beside many of their compounds, so one that has been made can seem unstable, most of all where that element is among its competing phases.", "r²SCAN can give a metal moments that are too large, or that the real one lacks, and can choose the wrong order."], "values": {"mean_charges_e": {"Co": 0.07, "Ni": -0.1, "Cu": -0.04}, "mean_basin_volumes_Å3": {"Co": 10.8, "Ni": 11.0, "Cu": 11.2}}, "structure": {"cell": {"a": 2.493, "c": 7.023}, "sites": [["Co", "1a", 0, 0, 0], ["Co", "1b", 0.5, 0.5, 0.2439], ["Ni", "1a", 0, 0, 0.4852], ["Cu", "1b", 0.5, 0.5, 0.7391]], "relaxed_in": "r²SCAN", "starting_structure": "a calculated one from the Alexandria database"}, "ground_state": {"method": "r²SCAN", "program": "our DFT code", "energy_above_hull_meV_per_atom": 69, "magnetic_order": "ferromagnetic"}, "run_times": {"this_property": ["Our DFT code, r²SCAN single point with Bader charges (4 atoms, 4,704 k-points, spin-polarised): 70 s on 4 vCPUs (AMD EPYC)."]}}